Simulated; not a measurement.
{"formula": "HfVSn4", "space_group": "I4/mcm", "property": "magnetocrystalline anisotropy and orbital moments", "method": {"name": "r²SCAN with spin–orbit coupling, in the projected form, by second variation, summed by tetrahedra", "program": "dft", "known_error": "On 20 ferromagnetic metals in our tests, given their measured structures and orders, it had the measured easy direction for 16 and the anisotropy constant within a factor of two for 10, but another order can reverse its sign. r²SCAN has no unique form for spins that can tilt. On 60 random magnets with small cells, in the DFT code but with smearing, older PAW data and coarser k-meshes, the spin–orbit part in its multicollinear form, which we trust less, differed from the projected form's by a median of 21%, and had the other sign for 6. In the projected form, second variation came within 10% of self-consistent runs for 56 of the 58 of those that had both."}, "notes": ["With so heavy an element, second variation can be a third off a self-consistent result.", "The anisotropy is for 0 K, and includes the dipolar energy. We haven't tested the orbital moments against measurements.", "The remaining notes are on the crystal's structure and ground state.", "r²SCAN puts grey tin, the reference for Sn, about 0.1 eV per atom too far below white tin, the metal (against the real difference in Mehl et al., arXiv:2010.07168). So a metal's formation energy can be about 0.1 eV too high for each Sn atom, as our fit to measured intermetallics also finds, with a wide scatter. That changes its energy above the hull only where elemental Sn is a competing phase.", "r²SCAN can give a metal moments that are too large, or that the real one lacks, and can choose the wrong order."], "structure": {"cell": {"a": 6.864, "c": 11.528}, "sites": [["Hf", "4c", 0, 0, 0], ["V", "4a", 0, 0, 0.25], ["Sn", "16l", 0.1575, 0.6575, 0.1372]], "relaxed_in": "r²SCAN", "starting_structure": "a calculated one from the Alexandria database"}, "values": {"anisotropy_constant_MJ_per_m3": 0.3, "anisotropy_energy_meV_per_magnetic_atom": 0.26, "easy_axis": "c", "direction_is_clear_of_the_k_point_error": true, "spin_magnetisation_T": 0.08, "orbital_moments_μB": {"spins along c": {"Hf": -0.039, "V": -0.021, "Sn": -0.005}, "spins along a": {"Hf": -0.038, "V": -0.044, "Sn": -0.003}}}, "ground_state": {"method": "r²SCAN", "program": "dft", "energy_above_hull_meV_per_atom": 105, "magnetic_order": "ferromagnetic"}, "notes_on_the_results": {"notes": ["Spin–orbit coupling is added to the collinear state by second variation. In r²SCAN the spin moments within atomic spheres are Hf −0.24, V 1.40 μB.", "The easy axis is c. Spins at right angles to it, along a, cost 0.256 meV per magnetic atom more, so K = 0.303 MJ/m³, to within about 0.032 from the k-points and how they are summed.", "In meV per magnetic atom, the energy along a less that along c is made of +0.293 from spin–orbit coupling in second variation with smearing, −0.028 from removing the smearing and −0.009 from the dipolar fields between the atoms (without a sample's shape). Half the change in each element's spin–orbit energy is Hf −0.148, V −0.001, Sn +0.468. That splits what two elements cause together equally between them, and would add up to the first part if second order were exact.", "Orbital moments are means over a site's atoms, projected on orthogonalised (Löwdin) atomic orbitals, in second variation, and positive where parallel to the atom's spin.", "The anisotropy field 2|K|/M would be 9.1 T and the hardness 7.34, but no field, magnetic hardness or energy product is given as a value where μ₀M is under 0.2 T.", "The dipolar part is summed over the spin density of the run without spin–orbit coupling. It leaves out each atom's field on itself, taking an atom to be all the points that lie nearest to it. With touching spheres as the atoms, it would be −0.010 meV per magnetic atom, in place of −0.009.", "In its projected form, r²SCAN sees the spin density only along the direction that is being tested, so a tilt of the spins away from that direction has no exchange field.", "The finest k-mesh has 1,728 points. The directions' energies are summed on it by tetrahedra, which have no smearing but converge more slowly with the k-mesh. The density, the spin and orbital moments and the elements' shares have a Gaussian smearing of 0.1 eV. The PAW data and the cutoff, of 429 eV, are the defaults of the DFT code."]}, "run_times": {"this_property": ["r²SCAN single point (12 atoms, 6×6×6 k-mesh, spin-polarised): 46 s on 4 vCPUs (Intel Xeon).", "NumPy and SciPy, dipolar sum over the spin density: 10 s on 4 vCPUs (Intel Xeon).", "r²SCAN single point with force-theorem magnetic anisotropy, continued from the converged state (12 atoms, 6×6×6 k-mesh, 12×12×12 k-mesh for the non-self-consistent bands, spin-polarised): 7.8 min on 4 vCPUs (Intel Xeon).", "Together these used 35 vCPU-minutes."]}}